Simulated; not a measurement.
{"formula": "BaPd3Sn2", "space_group": "P6mm", "property": "electric field gradients and quadrupole couplings", "method": {"name": "r²SCAN", "program": "our DFT code", "known_error": "In our tests on 74 crystals, 83 quadrupole couplings of various elements lay typically 10% from the measured ones, and within 25% four times in five, though small ones can be far off."}, "notes": ["The gradients are for atoms at rest. Vzz is the tensor's principal value of largest size. A coupling is the size of eQVzz/h, for the isotope's tabulated quadrupole moment Q (Stone, IAEA, INDC(NDS)-0833, 2021).", "Spin–orbit coupling is left out, which can move the gradients at and beside Sn. In our tests it moved some heavy elements' by next to nothing, and Bi's in Bi₂Se₃ by over half.", "The gradient at Pd is what is left of large parts that cancel. In our repeats of gradients over 0.3 × 10²¹ V/m² that passed our other checks, our DFT code's and VASP's sizes differed by over a quarter at 3 of 36 sites of Pd and 12 of 55 of Pt."], "caution": "Some of these results are doubtful; see the notes after them.", "structure": {"cell": {"a": 6.104, "c": 4.199}, "sites": [["Ba", "1a", 0, 0, 0], ["Pd", "3c", 0.5, 0, 0.3061], ["Sn", "2b", "1/3", "2/3", 0.7945]], "relaxed_in": "r²SCAN", "starting_structure": "a calculated one, made by putting other elements into a structure from the Materials Project or the Crystallography Open Database and relaxing it with the learned potential PET-OMat"}, "values": {"sites": {"Ba": {"Vzz_1e21_V_per_m2": 15.2, "asymmetry": 0.0, "Vzz_axis": "along c", "isotope": "137Ba", "quadrupole_coupling_size_MHz": 87.0, "highest_NQR_line_MHz": 43.5}, "Pd": {"Vzz_1e21_V_per_m2": 5.83, "asymmetry": 0.2, "isotope": "105Pd", "quadrupole_coupling_size_MHz": 93.0, "highest_NQR_line_MHz": 27.7}, "Sn": {"Vzz_1e21_V_per_m2": -14.6, "asymmetry": 0.0}}}, "ground_state": {"method": "r²SCAN", "program": "our DFT code", "energy_above_hull_meV_per_atom": 42, "magnetic_order": "none"}, "notes_on_the_results": {"notes": ["At Pd and Sn, a coarser mesh of k-points may change the gradient by up to a quarter, or by 0.04 × 10²¹ V/m² where it is small."]}, "run_times": {"this_property": ["Our DFT code, r²SCAN single point with electric field gradients (6 atoms, 3,920 k-points): 17 s on 16 vCPUs (AMD EPYC).", "Our DFT code, r²SCAN single point with electric field gradients (6 atoms, 1,815 k-points): 33 s on 4 vCPUs (AMD EPYC).", "Together these used 6.7 vCPU-minutes."]}}